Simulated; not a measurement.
{"formula": "Sc3VO6", "space_group": "R-3", "property": "Raman spectrum", "method": {"name": "harmonic modes at Γ, from force constants by displacements in r²SCAN+U", "program": "The DFT code, with our own scripts for the modes and their symmetries", "known_error": "In our tests on 11 magnets with a gap, ten of them with a U, half of 62 measured Raman lines were met within 1.2%, and nine in ten within 3.8%."}, "notes": ["Only a few kinds of bond are examined in naming a mode's motion, so it may also stretch others.", "Scattering by magnons is left out.", "The remaining notes are on the crystal's structure and ground state.", "In our tests on oxides, the gap in r²SCAN with a U missed measured ones by 0.5 eV on average, and was about as often too wide as too narrow.", "r²SCAN+U can choose the wrong magnetic order, or give one to a crystal that really has none."], "caution": "The crystal's structure or ground state is in some doubt; see the notes after the results.", "structure": {"cell": {"a": 8.818, "c": 10.244}, "sites": [["Sc", "18f", 0.0427, 0.2678, 0.2046], ["V", "3a", 0, 0, 0], ["V", "3b", 0, 0, 0.5], ["O", "18f", 0.0243, 0.2101, 0.4002], ["O", "18f", 0.027, 0.1873, 0.8768]], "relaxed_in": "r²SCAN+U (U = 1 eV on V)", "starting_structure": "a calculated one from the Alexandria database"}, "values": {"lines_allowed_by_symmetry": 18, "strongest_line_cm-1": null, "strongest_line_percent_of_area": null, "strongest_line_efficiency_1e-9_per_cm_per_sr": null, "total_efficiency_1e-9_per_cm_per_sr": null, "lines": [{"frequency_cm-1": 192, "symmetry": "Eg", "kinetic_energy_and_motion": "O 86%"}, {"frequency_cm-1": 214, "symmetry": "Ag", "kinetic_energy_and_motion": "Sc 91%"}, {"frequency_cm-1": 237, "symmetry": "Eg", "kinetic_energy_and_motion": "Sc 88%"}, {"frequency_cm-1": 254, "symmetry": "Ag", "kinetic_energy_and_motion": "Sc 93%"}, {"frequency_cm-1": 271, "symmetry": "Eg", "kinetic_energy_and_motion": "O 53%, Sc 47%"}, {"frequency_cm-1": 306, "symmetry": "Eg", "kinetic_energy_and_motion": "Sc 62%, O 38%"}, {"frequency_cm-1": 315, "symmetry": "Ag", "kinetic_energy_and_motion": "Sc 50%, O 50%; stretches Sc–O"}, {"frequency_cm-1": 335, "symmetry": "Ag", "kinetic_energy_and_motion": "O 68%, Sc 32%"}, {"frequency_cm-1": 369, "symmetry": "Eg", "kinetic_energy_and_motion": "O 63%, Sc 37%"}, {"frequency_cm-1": 389, "symmetry": "Eg", "kinetic_energy_and_motion": "O 63%, Sc 37%; stretches Sc–O"}, {"frequency_cm-1": 393, "symmetry": "Ag", "kinetic_energy_and_motion": "O 92%; stretches Sc–O"}, {"frequency_cm-1": 431, "symmetry": "Ag", "kinetic_energy_and_motion": "O 83%, Sc 17%; stretches Sc–O"}, {"frequency_cm-1": 447, "symmetry": "Ag", "kinetic_energy_and_motion": "O 97%; stretches Sc–O"}, {"frequency_cm-1": 468, "symmetry": "Eg", "kinetic_energy_and_motion": "O 94%; stretches Sc–O"}, {"frequency_cm-1": 526, "symmetry": "Eg", "kinetic_energy_and_motion": "O 97%; stretches Sc–O"}, {"frequency_cm-1": 623, "symmetry": "Eg", "kinetic_energy_and_motion": "O 95%; stretches Sc–O"}, {"frequency_cm-1": 661, "symmetry": "Ag", "kinetic_energy_and_motion": "O 97%"}, {"frequency_cm-1": 697, "symmetry": "Ag", "kinetic_energy_and_motion": "O 98%; stretches V–O and Sc–O"}], "optical_modes_by_where_symmetry_allows_them": {"Raman": "9Ag + 9Eg", "infrared": "10Au + 10Eu"}}, "ground_state": {"method": "r²SCAN+U", "program": "dft", "energy_above_hull_meV_per_atom": 3, "magnetic_order": "ferromagnetic", "kind_of_order_is_decided_in_this_method": false}, "notes_on_the_results": {"notes": ["The lines' areas aren't calculated. The DFT code gives a magnet's only in a GGA, and in PBEsol without a U this one has no gap, or almost none.", "A separate calculation of its harmonic spectrum, by frozen waves, found no imaginary mode at its own wavevectors.", "The remaining notes are on the crystal's structure and ground state.", "The magnetic order is undecided, since the lowest states are too close to rank with confidence.", "The gap depends on the order: in r²SCAN+U and on the same k-points, another state, with opposed spins and no net moment, has a gap that is 0.17 eV wider."]}, "run_times": {"this_property": ["r²SCAN+U finite-difference Γ-point phonons with their ground state (20 atoms, 108 k-points, spin-polarised): 2.1 min on one H100 GPU.", "PBEsol single point (20 atoms, 54 k-points, spin-polarised): 11 s on 4 vCPUs (AMD EPYC).", "Together these used 44 vCPU-seconds and 2.1 min of an H100."]}}